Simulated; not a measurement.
{"formula": "Zr3IrAl3", "space_group": "Cmcm", "property": "optical response and colour of a metal", "method": {"name": "r²SCAN", "program": "dft", "known_error": "In our tests on 21 metals, its reflectance near 633 nm missed the measured one by 4 percentage points in the median, but by 19 to 28 in copper, TiN and AuAl₂, and in an earlier test by 38 in VN."}, "notes": ["The spectrum is that of independent particles, without local fields or spin–orbit coupling. The free electrons' damping isn't calculated, but taken as 0.1 eV. The transitions between bands are smeared by 0.1 eV, and their lifetimes, which would smooth peaks and dips, are left out.", "A reflectance is a flat surface's at normal incidence, and the colour is that of its mirror reflection in daylight. They and ε are means over polarisations. The film is free-standing and has that mean ε, and the sunlight is AM1.5G. The sphere is far smaller than the wavelength, and a value for a range is a mean over photon energy.", "The lowest plasmon is taken as the first energy at which ε₁ rises through zero with an ε₂ under 2, or under 5 if that zero is sharp. The strongest peak of energy loss can lie far higher. Over 8 eV ε₁ often grazes zero, so the plasmon can be many eV wide, and another zero could have counted. Its energy hasn't been tested against measurement."], "values": {"unscreened_plasma_energy_of_free_electrons_eV": 3.91, "least_unscreened_plasma_energy_over_polarisations_eV": 2.44, "polarisation_of_plasmon_and_onset": "along a", "lowest_plasmon_eV": 17.25, "interband_onset_eV": null, "reflectance_percent": {"450 nm": 45, "550 nm": 51, "633 nm": 53, "650 nm": 54}, "permittivity_at_633_nm": {"ε1": -0.65, "ε2": 18}, "interband_ε2": {"0.5 eV": 59, "0.75 eV": 40, "1 eV": 31, "1.25 eV": 27, "1.5 eV": 21, "2 eV": 18, "3 eV": 13, "5 eV": 9.2}, "plasmonic_quality_−ε1/ε2_at_633_nm": 0.04, "colour_CIELAB": {"L*": 76, "a*": 0, "b*": 6, "C*": 6}, "sunlight_absorbed_by_an_opaque_piece_percent": 44, "daylight_through_a_10_nm_film_percent": 28, "width_of_hyperbolic_range_eV": 0.0, "absorption_of_a_small_sphere_in_water_um2_per_um3": {"400 to 700 nm": 16, "700 to 1350 nm": 5.4}, "mean_interband_ε2_from_800_to_2500_nm": 33}, "structure": {"cell": {"a": 3.46, "b": 10.677, "c": 14.095}, "sites": [["Zr", "4c", 0, 0.0036, 0.25], ["Zr", "8f", 0, 0.3113, 0.5919], ["Ir", "4a", 0, 0, 0], ["Al", "4c", 0, 0.2693, 0.25], ["Al", "8f", 0, 0.4093, 0.1028]], "relaxed_in": "r²SCAN", "starting_structure": "a calculated one from the Alexandria database"}, "ground_state": {"method": "r²SCAN", "program": "dft", "energy_above_hull_meV_per_atom": 116, "magnetic_order": "none"}, "notes_on_the_results": {"notes": ["The free electrons' plasma energy is 3.91 eV (5.7 along a, 2.8 along b and 2.4 along c). The plasmon is given for light polarised along a, where the crystal conducts best. That polarisation's ε₁ first rises through zero at 3.60 eV, but with an ε₂ of 8.5 that is too damped to count as a plasmon. The lowest zero that is sharp, or has little loss, is the plasmon at 17.25 eV.", "For light polarised along a, the ε₂ of the transitions between bands is already over 1 at 0.3 eV, the lowest energy that is looked at, so no onset is given. A clear window, in which it stays under 1 just above the plasmon, is looked for only where the plasmon lies under 5 eV.", "At 633 nm, by axis, ε is −5.8 + 18i along a, 0.99 + 16i along b and 2.9 + 21i along c. Depending on the polarisation, it reflects 59% along a, 49% along b and 52% along c, a contrast of 10 points.", "The absorption of a small sphere of it in water has no strong, clear peak between 0.5 and 5 eV, but rises to 53 μm² per μm³ by 5 eV. The sphere's plasmon needs ε₁ near −3.5 and a small ε₂.", "From 0.59 eV to 4.99 eV, ε₁ is negative for one polarisation and positive for another. But to count as hyperbolic it has to be larger in size than ε₂ in both, and no such range is 0.05 eV wide. Within that stretch it comes nearest at 2.72 eV, where ε is −3.8 + 12i along a, 4.2 + 11i along b and 2.1 + 13i along c."]}, "run_times": {"this_property": ["r²SCAN single point with independent-particle optics (14 atoms, 216 k-points, 108-point k-mesh for the optics, 182 bands, k·p interpolation between the k-points): 4.7 min on 4 vCPUs (Intel Xeon)."]}}